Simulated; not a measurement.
{"formula": "PdPt", "space_group": "P4/mmm", "property": "plasma frequency and Fermi velocity", "method": {"name": "r²SCAN", "program": "The DFT code and BoltzTraP2 26.3.1", "known_error": "In our tests on 28 metals, its plasma frequencies missed the measured ones by 13% in the median and were mostly too high, most of all in the magnets Fe and FeSn, at 1.7 and 2.6 times the measured."}, "notes": ["BoltzTraP2 interpolated the bands from 1404 irreducible k-points. The sums over the Fermi surface are at 300 K, without spin–orbit coupling. The plasma frequency is Drude's, unscreened. All electrons are taken to have one mean free path λ, which isn't calculated. Correlations that make electrons heavier are left out.", "These are the figures of the magnetic order that is given, and can change much with that order."], "caution": "The crystal's structure or ground state is in some doubt; see the notes after the results.", "structure": {"cell": {"a": 2.769, "c": 3.933}, "sites": [["Pd", "1a", 0, 0, 0], ["Pt", "1d", 0.5, 0.5, 0.5]], "relaxed_in": "r²SCAN", "starting_structure": "a calculated one from the Alexandria database"}, "values": {"plasma_frequency_eV": 7.42, "rms_fermi_velocity_1e5_m_per_s": 4.43, "resistivity_times_mean_free_path_1e-16_ohm_m2": 4.76, "lowest_plasma_frequency_eV": 7.21, "highest_plasma_frequency_eV": 7.53, "resistivity_times_mean_free_path_along_best_axis_1e-16_ohm_m2": 4.68, "resistivity_times_mean_free_path_along_worst_axis_1e-16_ohm_m2": 4.9, "spin_polarisation_of_current_percent": -5}, "ground_state": {"method": "r²SCAN", "program": "dft", "energy_above_hull_meV_per_atom": 8, "magnetic_order": "ferromagnetic", "kind_of_order_is_decided_in_this_method": false}, "notes_on_the_results": {"notes": ["The plasma frequency is 7.53 eV in the ab plane and 7.21 along c, with a root mean square of 7.42.", "The resistivity times λ is 4.68 × 10⁻¹⁶ Ω m² in the ab plane and 4.90 along c, with a harmonic mean of 4.76.", "The mean plasma frequency is 5.13 eV for the majority spin and 5.37 eV for the minority spin, which add in squares. In these sums the two spins have 0.66 and 0.97 states per eV and atom, with root-mean-square velocities of 4.81 and 4.15 × 10⁵ m/s. With one relaxation time, the current's spin polarisation is 5%, in favour of the minority spin.", "The remaining notes are on the crystal's structure and ground state.", "The crystal lies 8 meV per atom above another structure of this formula, one from the Materials Project in space group R-3m.", "The magnetic order is undecided, since the lowest states are too close to rank with confidence. DFT often gives a metal weak moments that the real one lacks, so this one's may not be real.", "The moments vanish in a run with spin–orbit coupling, so the magnetic order that is given may exist only without it."]}, "run_times": {"this_property": ["r²SCAN single point with band energies, 4 runs (2 atoms, 6,936 k-points, spin-polarised): from 22 s (bands at 224 k-points) to 27 s (bands at 320 k-points) on 4 vCPUs (Intel Xeon), summing to 98 s.", "r²SCAN single point with band energies (2 atoms, 6,936 k-points, bands at 1,404 k-points, spin-polarised): 11 s on 16 vCPUs (AMD EPYC).", "BoltzTraP2, band interpolation and Boltzmann transport, 3 runs (2 atoms, 16 bands): from 18 s (224 irreducible k-points) to 44 s (1,404 irreducible k-points) on 4 vCPUs (AMD EPYC), summing to 80 s.", "Together these used 15 vCPU-minutes."]}}